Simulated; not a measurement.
{"formula": "Ba2CaPbSe4", "space_group": "P2/m", "property": "refractive index and optical absorption", "method": {"name": "r²SCAN with spin–orbit coupling, by independent particles, with the shift that would give HSE06's gap without the coupling, and without excitons, local fields or phonons", "program": "dft", "known_error": "In our tests it missed 15 measured gaps of compounds of Tl, Pb or Bi by 0.4 eV on average, mostly too low, and eight refractive indices were 4% too high."}, "notes": ["Each transition is smeared by 0.1 eV, which limits how well an onset is placed.", "The remaining notes are on the crystal's structure and ground state.", "The gap in r²SCAN+rVV10 is typically 20 to 30% too narrow, by our tests.", "With spin–orbit coupling a gap in r²SCAN+rVV10 is usually too narrow, so it needn't be nearer the real one than the gap without."], "structure": {"cell": {"a": 7.716, "b": 4.467, "c": 7.774, "beta": 109.41}, "sites": [["Ba", "1a", 0, 0, 0], ["Ba", "1f", 0, 0.5, 0.5], ["Ca", "1e", 0.5, 0.5, 0], ["Pb", "1g", 0.5, 0, 0.5], ["Se", "2m", 0.2725, 0, 0.7634], ["Se", "2n", 0.2689, 0.5, 0.2498]], "relaxed_in": "r²SCAN+rVV10", "starting_structure": "a calculated one from the Alexandria database"}, "values": {"refractive_index_at_long_wavelengths": 2.54, "electronic_permittivity": 6.46, "refractive_index_at_589_nm": 2.81, "refractive_index_at_589_nm_by_polarisation": {"at 8° from a": 2.75, "nearly perpendicular to the ab plane": 2.82, "along b": 2.86}, "birefringence_at_long_wavelengths": 0.054, "birefringence_at_589_nm": 0.104, "abbe_number": null, "onset_of_direct_absorption_at_1_per_μm_eV": 2.56, "onset_above_band_gap_eV": 0.05, "onset_of_direct_absorption_at_10_per_μm_eV": 2.98, "direct_absorption_at_589_nm_per_μm": 0, "efficiency_of_an_ideal_solar_cell_0.5_μm_thick_by_direct_absorption_percent": 11.2}, "ground_state": {"method": "r²SCAN+rVV10", "program": "dft", "energy_above_hull_meV_per_atom": 33, "magnetic_order": "none"}, "notes_on_the_results": {"notes": ["Every transition is moved up by 0.28 eV, which without the coupling would make the least direct gap 2.89 eV, as in HSE06. The coupling narrows r²SCAN's least direct gap by 0.38 eV, to 2.23 eV, which the shift makes 2.51 eV. It narrows r²SCAN's band gap by 0.14 eV, and the same change turns the 2.65 eV in HSE06 into 2.51 eV.", "Some polarisation reaches 1 per μm at 2.52 eV, and at 2.69 eV all of them do, a spread of 0.17 eV. The first polarisation lies along b and the last at 35° from c, 90° apart.", "Up to 10 eV, the mean ε₂, smoothed by 0.1 eV, has a peak of 9.4 at 5.1 eV.", "The mean index rises by 0.3323 from 656 to 486 nm, for an Abbe number of 5.5, which doesn't count, since the crystal absorbs at or near those wavelengths.", "Sunlight (AM1.5G) offers 6.1 mA/cm² above the band gap of 2.51 eV, of which a film 500 nm thick on a mirror, with no reflection at its front, absorbs 5.5. With only the radiative loss of a perfect absorber with that gap, a film's efficiency would be 11.2%.", "Without the coupling, by the same functional and shift, absorption would reach 1 per μm at 3.03 eV, which is 0.38 eV above its band gap of 2.65 eV; the spread between polarisations would be 0.31 eV; the index at 589 nm would be 2.70; the Abbe number would be 9.1; a film's efficiency would be 4.0%.", "HSE06's own gap with the coupling is 2.41 eV, where this spectrum takes 2.51."]}, "run_times": {"this_property": ["r²SCAN single point, 2 runs (8 atoms): 8 s (36 k-points) and 16 s (144 k-points) on 4 vCPUs (Intel Xeon).", "r²SCAN single point with band energies, 2 runs (8 atoms, 36 k-points): 22 s (bands at 95 k-points) and 26 s (bands at 67 k-points) on 4 vCPUs (Intel Xeon).", "HSE06 single point with band energies (8 atoms, 45 k-points, bands at 10 k-points): 22 s on 16 vCPUs (Intel Xeon).", "r²SCAN+SOC single point with band energies (8 atoms, 36 k-points, with a search for the band edges over many further k-points): 10 s on 16 vCPUs (Intel Xeon).", "r²SCAN+SOC single point with independent-particle optics (8 atoms, 54 k-points, 1,458-point k-mesh for the optics, 228 bands): 6.9 min on 16 vCPUs (Intel Xeon).", "r²SCAN single point with independent-particle optics (8 atoms, 54 k-points, 1,458-point k-mesh for the optics, 114 bands): 44 s on 16 vCPUs (Intel Xeon).", "r²SCAN single point with independent-particle optics (8 atoms, 80 k-points, 114 bands, k·p interpolation between the k-points): 80 s on 4 vCPUs (Intel Xeon).", "Together these used 2.4 vCPU-hours."]}}